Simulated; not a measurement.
{"formula": "Mg4Ag2In3", "space_group": "P-1", "property": "electric field gradients and quadrupole couplings", "method": {"name": "r²SCAN", "program": "dft", "known_error": "In our tests on 74 crystals, 83 quadrupole couplings of various elements lay typically 10% from the measured ones, and within 25% four times in five, though small ones can be far off."}, "notes": ["The gradients are for atoms at rest. Vzz is the tensor's principal value of largest size. A coupling is the size of eQVzz/h, for the isotope's tabulated quadrupole moment Q (Stone, IAEA, INDC(NDS)-0833, 2021). A site's number counts its element's sites in the structure's order.", "Spin–orbit coupling is left out, which can move the gradients at and beside In. In our tests it moved some heavy elements' by next to nothing, and Bi's in Bi₂Se₃ by over half.", "The remaining notes are on the crystal's structure and ground state.", "The crystal's structure is within 0.1 Å of space group C2/m."], "caution": "Some of these results are doubtful; see the notes after them.", "structure": {"cell": {"a": 4.377, "b": 5.308, "c": 9.218, "alpha": 104.82, "beta": 90.1, "gamma": 114.08}, "sites": [["Mg", "2i", 0.0017, 0.005, 0.3252], ["Mg", "2i", 0.3313, 0.6627, 0.1078], ["Ag", "2i", 0.3313, 0.6612, 0.7813], ["In", "1a", 0, 0, 0], ["In", "2i", 0.3324, 0.6666, 0.4411]], "relaxed_in": "r²SCAN", "starting_structure": "a calculated one from the Alexandria database"}, "values": {"sites": {"Mg1": {"Vzz_1e21_V_per_m2": -0.09, "asymmetry": 0.77, "isotope": "25Mg", "quadrupole_coupling_size_MHz": 0.453, "highest_NQR_line_MHz": 0.125}, "Mg2": {"Vzz_1e21_V_per_m2": 0.21, "asymmetry": 0.33, "isotope": "25Mg", "quadrupole_coupling_size_MHz": 1.01, "highest_NQR_line_MHz": 0.295}, "Ag": {"Vzz_1e21_V_per_m2": 0.66, "asymmetry": 0.85}, "In1": {"Vzz_1e21_V_per_m2": -2.72, "asymmetry": 0.68, "Vzz_axis": "at 34° to its shortest bond (to Mg)", "isotope": "115In", "quadrupole_coupling_size_MHz": 50.9, "highest_NQR_line_MHz": 8.15}, "In2": {"Vzz_1e21_V_per_m2": 2.39, "asymmetry": 0.46, "Vzz_axis": "at 72° to its shortest bond (to Mg)", "isotope": "115In", "quadrupole_coupling_size_MHz": 44.5, "highest_NQR_line_MHz": 7.29}}}, "ground_state": {"method": "r²SCAN", "program": "dft", "energy_above_hull_meV_per_atom": 53, "magnetic_order": "none"}, "notes_on_the_results": {"notes": ["At In2, a coarser mesh of k-points changes the gradient by 6%.", "By Löwdin's projections, In1's p orbital along the axis of Vzz holds 1.21 electrons, and the two across it 1.08 each on average; In2's p orbital along the axis of Vzz holds 0.85 electrons, and the two across it 0.99 each on average. These counts move charge from anions to cations, so they compare only between sites with like neighbours, and to about 0.03 electron. In our tests an imbalance of under 0.2 electron followed the gradient poorly.", "At Mg1, Mg2 and Ag, a coarser mesh of k-points may change the gradient by up to a quarter, or by 0.04 × 10²¹ V/m² where it is small.", "Where the asymmetry is near 1, Vzz's sign and axis say little."]}, "run_times": {"this_property": ["r²SCAN single point with electric field gradients, 2 runs (9 atoms): 30 s (1,152 k-points) and 52 s (2,400 k-points) on 16 vCPUs (AMD EPYC).", "r²SCAN single point (9 atoms, 486 k-points): 21 s on 16 vCPUs (AMD EPYC).", "Together these used 27 vCPU-minutes."]}}